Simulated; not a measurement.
{"formula": "Ag2Au5Ge2", "space_group": "P-1", "property": "Mössbauer parameters", "of": {"nucleus": "197Au"}, "method": {"name": "r²SCAN", "program": "dft", "known_error": "Those of linear gold(I) were 11 to 38% too small, and those of square-planar gold(III) up to 1.9 mm/s off, most of all where the measured one is near zero."}, "notes": ["Spin–orbit coupling is left out, which can move the gradients at and beside Au. In our tests it moved some heavy elements' by next to nothing, and Bi's in Bi₂Se₃ by over half."], "caution": "The crystal's structure or ground state is in some doubt; see the notes after the results.", "values": {"sites": {"Au1": {"isomer_shift_mm_per_s": null, "quadrupole_splitting_mm_per_s": 1.25, "Vzz_1e21_V_per_m2": 10.8, "asymmetry": 0.77, "Vzz_axis": "at 48° to its shortest bond (to Ge)"}, "Au2": {"isomer_shift_mm_per_s": null, "quadrupole_splitting_mm_per_s": 0.66, "Vzz_1e21_V_per_m2": 5.95, "asymmetry": 0.55, "Vzz_axis": "at 60° to its shortest bond (to Ge)"}, "Au3": {"isomer_shift_mm_per_s": null, "quadrupole_splitting_mm_per_s": 0.69, "Vzz_1e21_V_per_m2": 5.93, "asymmetry": 0.8, "Vzz_axis": "at 65° to its shortest bond (to Ge)"}}}, "structure": {"cell": {"a": 4.733, "b": 5.277, "c": 7.455, "alpha": 72.2, "beta": 88.5, "gamma": 68.5}, "sites": [["Ag", "2i", 0.1395, 0.795, 0.6818], ["Au", "1a", 0, 0, 0], ["Au", "2i", 0.2232, 0.5707, 0.3745], ["Au", "2i", 0.3116, 0.3429, 0.0655], ["Ge", "2i", 0.3762, 0.1889, 0.7394]], "relaxed_in": "r²SCAN", "starting_structure": "a calculated one from the Alexandria database"}, "ground_state": {"method": "r²SCAN", "program": "dft", "energy_above_hull_meV_per_atom": 122, "magnetic_order": "none"}, "notes_on_the_results": {"notes": ["The parameters are for atoms at rest. Velocities are for the γ ray of 77.3 keV. The splitting has the sign of eQVzz, for the ground level's tabulated quadrupole moment Q of +547 mb (Stone, IAEA, INDC(NDS)-0833, 2021). A site's number counts its element's sites in the structure's order.", "At Au1 the isomer shift comes out as −0.23 mm/s.", "At Au2 the isomer shift comes out as +1.24 mm/s.", "At Au3 the isomer shift comes out as +1.24 mm/s.", "By Löwdin's projections in the DFT code, Au1's d orbitals hold 9.73 electrons, and dxy + dx²−y² − (dxz + dyz)/2 − dz² is −0.01, with z along the axis of Vzz; Au2's d orbitals hold 9.67 electrons, and dxy + dx²−y² − (dxz + dyz)/2 − dz² is −0.03, with z along the axis of Vzz; Au3's d orbitals hold 9.70 electrons, and dxy + dx²−y² − (dxz + dyz)/2 − dz² is 0.00, with z along the axis of Vzz. These counts move charge from anions to cations, so they compare only between sites with like neighbours, and to about 0.03 electron. A positive imbalance makes Vzz more positive, but uneven p orbitals, which aren't counted, often outweigh it.", "The isomer shift is against a source in Pt, from the density at the nucleus by a straight line that is fitted to the measured shifts of 12 sites. It misses those by nearly a fifth of their range, so the shift isn't given as a value.", "The remaining notes are on the crystal's structure and ground state.", "Started from a learned potential's guess instead, DFT relaxes the crystal into another form, with space group P-1 and 18.39 Å³ per atom, which is 12 meV per atom lower, and which the energy above the hull doesn't count."]}, "run_times": {"this_property": ["r²SCAN single point with electric field gradients (9 atoms, 2,550 k-points): 3.3 min on 16 vCPUs (Intel Xeon).", "r²SCAN single point with electric field gradients on a coarser k-mesh as a check (9 atoms, 1,232 k-points): 1.8 min on 16 vCPUs (Intel Xeon).", "r²SCAN single point (9 atoms, 594 k-points): 43 s on 16 vCPUs (Intel Xeon).", "Together these used 93 vCPU-minutes."]}}